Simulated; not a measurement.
{"title": "First ligand exchange, on α-cristobalite SiO₂(101) with 4.9 NH₂ per nm²: HfCl₄ binds at N–H and loses Cl as HCl", "sort": "first ligand exchange", "process": "Steps of this sort occur in a precursor's half-cycle of atomic layer deposition. These molecules and this surface are one of many combinations that were calculated for comparison, and need not be a working process.", "equation": "N–H* + HfCl₄ → N–HfCl₃* + HCl", "notation": "A star marks what is bound to the surface.", "surface": "α-cristobalite SiO₂(101) with 4.9 NH₂ per nm²", "molecules": ["HfCl₄, hafnium tetrachloride", "HCl, hydrogen chloride"], "series": [{"series": "on several surfaces: HfCl₄ binds at X–H and loses Cl as HCl", "what_changes": "the surface", "here": "α-cristobalite SiO₂(101) with 4.9 NH₂ per nm²"}, {"series": "on α-cristobalite SiO₂(101) with 4.9 NH₂ per nm²: MCl₄ binds at N–H and loses Cl as HCl", "what_changes": "the central atom M", "here": "Hf"}, {"series": "on α-cristobalite SiO₂(101) with 4.9 NH₂ per nm²: HfL₄ binds at N–H and loses L as HL", "what_changes": "the ligand L", "here": "Cl"}], "method": {"slab": "The slab was cut from the bulk crystal, with two sheets of tetrahedra. Its lowest layers are held at the bulk's places, and their cut bonds are capped with H. Its top was annealed with the learned potential PET-MAD-S 1.6, and r²SCAN+rVV10 then chose among several forms. The cell has r²SCAN+rVV10's own lattice constants. Its top sheet keeps the crystal's tilts. In r²SCAN+rVV10 another pattern of tilts is lower, by 9 meV for each NH₂. For this record DFT relaxed all but the 40 held atoms of the slab's 120 (Si₃₂N₈H₂₄O₅₆), in a periodic cell of 12.86 by 12.86 Å at 99° (1.63 nm²) that is 25 Å high.", "dft": "Plane-wave PAW DFT in our DFT code, with a cutoff of 540 eV (around which the plane waves fade out), the Γ point alone, Gaussian smearing of 0.01 eV and a dipole correction. Each gas is one molecule in a box, at the same cutoff. Structures were converged on r²SCAN+rVV10's own forces, to 0.03 eV/Å unless a doubt says otherwise, by our optimiser, in which a learned potential only chooses the next point. Each energy is then a single point with a search for lower electronic states, magnetic ones included. The values in HSE06-D3(BJ), rev-vdW-DF2, RPBE and ωB97M-V are such single points on r²SCAN+rVV10's structures, and not those methods' own minima or saddles. RPBE has no dispersion term, so can put a state that dispersion binds, as it does a large adsorbed molecule, far too high.", "search": "Paths were searched with the potential PET-MAD (PET-MAD-S 1.6, learned from r²SCAN without spin), with D3(BJ) added. From 20 choices of reacting atoms it relaxed 205 poses with the bonds half made, tried to climb from 32 of them to saddles, and drove the bonds from 20 other starts, and found 37 paths, repeats included. The choices were of these sorts: at an NH₂ bonded to one Si, with that group's own hydrogen; at an NH₂ bonded to one Si, with the proton brought to an NH₂ bonded to one Si; at an NH₂ bonded to one Si, with that group's own hydrogen, from a start that also touches an NH₂ bonded to one Si. A second learned potential made 177 further searches for saddles and relaxed 200 poses of the adsorbed gas. 8 of the lowest paths were then tried in DFT. The record gives one that runs downhill from the gas if there is one, and otherwise the lowest, preferring those without side reactions. Each saddle has a negative curvature in DFT, and was followed down on both sides. A lower path, or another reaction altogether, may exist. Any barrier between the gas and the path's start wasn't searched for in DFT.", "zero_point_terms": "They are harmonic, from the vibrations of 13 atoms at and around the reacting bonds, with all the others held. Each is for r²SCAN+rVV10's own states, and needn't suit a method whose value is between others.", "warnings": "The optimiser's points go through the program's interface for dynamics, which can warn of a trajectory's energy whenever the search jumps to an unrelated structure. A real change of electronic state at a given structure shows against its single point, and is then listed as a doubt."}, "known_errors": ["This sort of step missed our check against measurements. Against 4 measured apparent activation energies, of silanes with silica's OH and of water with Al–CH₃, with zero-point terms added, r²SCAN+rVV10 was off by 0.27 eV on average (31% of their mean size), and too low in 2. On the same structures the error was 0.26 eV (30%) in HSE06-D3(BJ), 0.28 eV (33%) in rev-vdW-DF2, 0.48 eV (56%) in RPBE. Of 5 differences over 0.3 eV between those cases, r²SCAN+rVV10 had the right sign in 3, and was off by 0.45 eV (55%) on average. One reference was measured in supercritical CO₂, and one is our slope through two measured rates. No barrier of a metal precursor, or on a nitride, was checked. As a rough test of energies, one molecule's ligand exchanges in r²SCAN+rVV10 released this share of a whole cycle's measured heat, which includes the film's condensation: 72% for Al₂O₃.", "In 97 random steps of this kind, searched with one potential, a second search with twice the tries found a path more than 0.1 eV lower, or one with no barrier, in 16, where barriers averaged 0.9 eV. Three slower ones hadn't ended, and neither search can find a mechanism that wasn't among its routes.", "On our structures, mostly of non-metals, VASP's single points repeated 133 of r²SCAN+rVV10's barriers to 0.008 eV on average (1% of their mean size), and 159 reaction energies to 0.012 eV (1%). A finer k-mesh moved such values by under 0.01 eV on average (under 1%), and by 0.17 eV at most.", "Energies are electronic ones, extrapolated to no smearing, with no zero-point, thermal or entropy terms and no spin–orbit coupling. They hold for this slab and coverage, and the slab's size wasn't varied for this case."], "reacting_bonds": {"site_and_mechanism": "at an NH₂ bonded to one Si, with that group's own hydrogen, from a start that also touches an NH₂ bonded to one Si", "bonds_to_form": ["Hf121–N99"], "bonds_to_break": ["N99–H107", "Hf121–Cl123"], "pairs_that_the_search_drew_together": ["Hf121–N112", "H107–Cl123"]}, "outcome": "One saddle was found on the path. The path's largest rise is from the adsorbed complex to the products apart.", "values": [{"quantity": "barrier", "definition": "The energy of the saddle less that of the adsorbed complex. The path itself starts 0.08 eV above the latter, and no barrier between those two was calculated.", "eV": {"r²SCAN+rVV10": 1.18, "HSE06-D3(BJ)": 1.2, "rev-vdW-DF2": 1.14, "RPBE": 1.13, "ωB97M-V": 1.32}, "agreement": "The slab's 4 methods with dispersion span 0.18 eV, or 15% of r²SCAN+rVV10's value.", "zero_point_term_to_add_eV": {"r²SCAN+rVV10": -0.16}}, {"quantity": "saddle's energy from the gas", "definition": "The energy of the saddle less that of the reactants apart. It's negative where the saddle lies below the gas's level.", "eV": {"r²SCAN+rVV10": -0.54, "HSE06-D3(BJ)": -0.61, "rev-vdW-DF2": -0.29, "RPBE": 1.08, "ωB97M-V": -0.52}, "agreement": "The slab's 4 methods with dispersion agree on the sign, and span 0.32 eV, or 59% of r²SCAN+rVV10's value. RPBE, without dispersion, has the opposite sign to r²SCAN+rVV10.", "zero_point_term_to_add_eV": {"r²SCAN+rVV10": -0.09}}, {"quantity": "reverse barrier", "definition": "The energy of the saddle less that of the path's end.", "eV": {"r²SCAN+rVV10": 0.05, "HSE06-D3(BJ)": 0.09, "rev-vdW-DF2": 0.07, "RPBE": 0.17, "ωB97M-V": 0.19}, "agreement": "The slab's 4 methods with dispersion span 0.14 eV.", "zero_point_term_to_add_eV": {"r²SCAN+rVV10": -0.04}}, {"quantity": "largest rise", "definition": "Each method's own largest rise from one state to a later one, between the reactants and the products, among the states that it calculated. In r²SCAN+rVV10 it's from the adsorbed complex to the products apart.", "eV": {"r²SCAN+rVV10": 1.45, "HSE06-D3(BJ)": 1.43, "rev-vdW-DF2": 1.35, "RPBE": 1.13, "ωB97M-V": 1.41}, "agreement": "The slab's 4 methods with dispersion span 0.10 eV, or 7% of r²SCAN+rVV10's value.", "zero_point_term_to_add_eV": {"r²SCAN+rVV10": -0.17}}, {"quantity": "adsorption energy", "definition": "The energy of the adsorbed complex less that of the reactants apart. It's negative where the gas binds, before it reacts. Only places near the reacting sites were searched.", "eV": {"r²SCAN+rVV10": -1.72, "HSE06-D3(BJ)": -1.81, "rev-vdW-DF2": -1.43, "RPBE": -0.05, "ωB97M-V": -1.85}, "agreement": "The slab's 4 methods with dispersion agree on the sign, and span 0.42 eV, or 24% of r²SCAN+rVV10's value. RPBE, without dispersion, has the same sign as r²SCAN+rVV10.", "zero_point_term_to_add_eV": {"r²SCAN+rVV10": 0.06}}, {"quantity": "reaction energy", "definition": "The energy of the products apart less that of the reactants apart. It's negative where the step releases energy. The surface after was relaxed from this path's end, and may not be in its lowest form.", "eV": {"r²SCAN+rVV10": -0.28, "HSE06-D3(BJ)": -0.38, "rev-vdW-DF2": -0.07, "RPBE": 0.77, "ωB97M-V": -0.44}, "agreement": "The slab's 4 methods with dispersion agree on the sign, and span 0.37 eV, or 132% of r²SCAN+rVV10's value. RPBE, without dispersion, has the opposite sign to r²SCAN+rVV10.", "zero_point_term_to_add_eV": {"r²SCAN+rVV10": -0.11}}, {"quantity": "reaction energy before anything leaves", "definition": "The energy of the path's end less that of the reactants apart.", "eV": {"r²SCAN+rVV10": -0.59, "HSE06-D3(BJ)": -0.7, "rev-vdW-DF2": -0.36, "RPBE": 0.91, "ωB97M-V": -0.71}, "agreement": "The slab's 4 methods with dispersion agree on the sign, and span 0.35 eV, or 59% of r²SCAN+rVV10's value. RPBE, without dispersion, has the opposite sign to r²SCAN+rVV10.", "zero_point_term_to_add_eV": {"r²SCAN+rVV10": -0.05}}, {"quantity": "desorption energy of what leaves", "definition": "The energy of the products apart less that of the path's end. It includes the surface's relaxation afterwards, and no barrier to it was searched for.", "eV": {"r²SCAN+rVV10": 0.31, "HSE06-D3(BJ)": 0.32, "rev-vdW-DF2": 0.28, "RPBE": -0.14, "ωB97M-V": 0.28}, "agreement": "The slab's 4 methods with dispersion agree on the sign, and span 0.04 eV, or 13% of r²SCAN+rVV10's value. RPBE, without dispersion, has the opposite sign to r²SCAN+rVV10.", "zero_point_term_to_add_eV": {"r²SCAN+rVV10": -0.06}}], "rate_constants": {"about": "log₁₀ of rates in s⁻¹ over one saddle at one site, by harmonic transition-state theory. Each takes its method's energies, and r²SCAN+rVV10's quantum vibrations of the atoms that the zero-point terms cover, with those under 50 cm⁻¹ raised to that. The spread is that of the methods with dispersion. It isn't the whole error, since tunnelling, other paths, anharmonic motion and the other atoms' entropy are left out. None is given where a barrier is too low for the theory, or from a molecule that the method binds by under 3kT. They haven't been checked against measurements, and aren't rates of growth or etching.", "tables": [{"of": "From the gas over the saddle. It's for a free site and an ideal gas at 1 Torr, and holds while adsorbed molecules mostly desorb again. None is given where they would mostly fill the site. The products lie above this saddle, so the whole step can be far slower.", "rates": [{"celsius": 300, "log10_per_second": {"r²SCAN+rVV10": null, "HSE06-D3(BJ)": null, "rev-vdW-DF2": 2.7, "RPBE": -9.4, "ωB97M-V": null}}, {"celsius": 400, "log10_per_second": {"r²SCAN+rVV10": 4.1, "HSE06-D3(BJ)": null, "rev-vdW-DF2": 2.2, "RPBE": -8.0, "ωB97M-V": null}}]}, {"of": "From the adsorbed complex over the saddle. The molecule can desorb instead, so this doesn't rank gases by how readily they react. The products lie above this saddle, so the whole step can be far slower.", "rates": [{"celsius": 100, "log10_per_second": {"r²SCAN+rVV10": -1.7, "HSE06-D3(BJ)": -1.9, "rev-vdW-DF2": -1.1, "RPBE": null, "ωB97M-V": -3.6}, "spread_in_decades": 2.5}, {"celsius": 200, "log10_per_second": {"r²SCAN+rVV10": 1.2, "HSE06-D3(BJ)": 1.0, "rev-vdW-DF2": 1.7, "RPBE": null, "ωB97M-V": -0.3}, "spread_in_decades": 2.0}, {"celsius": 300, "log10_per_second": {"r²SCAN+rVV10": 3.2, "HSE06-D3(BJ)": 3.0, "rev-vdW-DF2": 3.5, "RPBE": null, "ωB97M-V": 1.9}, "spread_in_decades": 1.6}, {"celsius": 400, "log10_per_second": {"r²SCAN+rVV10": 4.5, "HSE06-D3(BJ)": 4.4, "rev-vdW-DF2": 4.8, "RPBE": null, "ωB97M-V": 3.4}, "spread_in_decades": 1.4}]}, {"of": "Backwards from the path's end over the saddle. The molecule can desorb instead, so this doesn't rank gases by how readily they react.", "rates": [{"celsius": 100, "log10_per_second": {"r²SCAN+rVV10": null, "HSE06-D3(BJ)": 11.4, "rev-vdW-DF2": null, "RPBE": null, "ωB97M-V": 10.0}}, {"celsius": 200, "log10_per_second": {"r²SCAN+rVV10": null, "HSE06-D3(BJ)": 11.5, "rev-vdW-DF2": null, "RPBE": null, "ωB97M-V": 10.4}}, {"celsius": 300, "log10_per_second": {"r²SCAN+rVV10": null, "HSE06-D3(BJ)": 11.6, "rev-vdW-DF2": null, "RPBE": null, "ωB97M-V": 10.7}}, {"celsius": 400, "log10_per_second": {"r²SCAN+rVV10": null, "HSE06-D3(BJ)": 11.6, "rev-vdW-DF2": null, "RPBE": null, "ωB97M-V": 10.8}}]}]}, "notes": ["A separate search over sites and conformers found no product of this equation alone that lies more than 0.05 eV below this path's."], "states": {"about": "All of these are r²SCAN+rVV10's, unless a key names another method. An atom's number is its place in the cell, and a bonded neighbour is any atom within about 1.3 times the sum of the covalent radii, which at a saddle can be a mere contact. Energies count from the surface before the step, with any arriving gas far away. An imaginary wavenumber is from DFT's curvature along a direction that the optimiser's model gave, so its size is a lower limit. Stiff vibrations are the harmonic ones above 1300 cm⁻¹, of the atoms around the reacting bonds alone. A slab's gap and edges are those of the whole thin slab at its k-points, surface states and underside included, so they aren't the material's own. Where a molecule has no bound empty level, its LUMO is a state of its box. The dipole is the whole cell's, and is positive where its positive end is on top.", "in_order": [{"state": "the surface before the step", "is": "a minimum", "lengths_Å": {"N99–H107": 1.01}, "stiff_vibrations_per_cm": [1569, 1602, 3453, 3489, 3603, 3639], "bonded_neighbours_Å": {"N99": "H107 1.01, H103 1.02, Si75 1.71", "H107": "N99 1.01", "N112": "H120 1.01, H116 1.01, Si84 1.71"}, "bader_charges_e": {"N99": -1.59, "H107": 0.38, "N112": -1.59}, "gap_eV": {"r²SCAN+rVV10": 5.43, "HSE06-D3(BJ)": 6.09}, "band_edges_from_the_vacuum_eV": {"r²SCAN+rVV10": {"highest_filled": -5.94, "lowest_empty": -0.5}, "HSE06-D3(BJ)": {"highest_filled": -6.7, "lowest_empty": -0.61}}, "dipole_e_Å": 1.29}, {"state": "the arriving gas", "is": "a molecule of HfCl₄", "lengths_Å": {"Hf121–Cl123": 2.3}, "bonded_neighbours_Å": {"Hf121": "Cl123 2.30, Cl122 2.30, Cl124 2.30, Cl125 2.30", "Cl123": "Hf121 2.30"}, "bader_charges_e": {"Hf121": 2.39, "Cl123": -0.6}, "homo_lumo_gap_eV": {"r²SCAN+rVV10": 5.88, "HSE06-D3(BJ)": 6.82}}, {"state": "the adsorbed complex", "is": "a minimum off the path, the lowest that was found with the gas whole, which may lie at another site", "energy_eV": -1.72, "lengths_Å": {"Hf121–Cl123": 2.32, "Hf121–N112": 2.34, "Hf121–O88": 2.58}, "stiff_vibrations_per_cm": [1584, 1602, 3388, 3435, 3448, 3593], "bonded_neighbours_Å": {"O88": "Si84 1.65, Si64 1.66, Hf121 2.58", "N112": "H120 1.02, H116 1.02, Si84 1.76, Hf121 2.34", "Hf121": "Cl123 2.32, Cl125 2.37, Cl122 2.39, Cl124 2.40, N112 2.34, O88 2.58", "Cl123": "Hf121 2.32"}, "bader_charges_e": {"O88": -1.68, "N112": -1.6, "Hf121": 2.49, "Cl123": -0.61, "sum over the atoms from the gas": -0.12}, "gap_eV": {"r²SCAN+rVV10": 4.41, "HSE06-D3(BJ)": 5.53}, "dipole_e_Å": 0.24, "other_bonds_since_the_reactants": "O88–Hf121 formed"}, {"state": "the path's start", "is": "a minimum", "energy_eV": -1.65, "lengths_Å": {"Hf121–N99": 2.45, "N99–H107": 1.02, "Hf121–Cl123": 2.42, "Hf121–N112": 2.36, "H107–Cl123": 2.88}}, {"state": "the saddle", "is": "a saddle", "energy_eV": -0.54, "lengths_Å": {"Hf121–N99": 2.2, "N99–H107": 1.41, "Hf121–Cl123": 3.99, "Hf121–N112": 2.41, "H107–Cl123": 1.49}, "angles_deg": {"H107–N99–Hf121": 101, "Cl123–Hf121–N99": 45}, "imaginary_wavenumber_per_cm": 409, "stiff_vibrations_per_cm": [1587, 3365, 3412, 3518], "bonded_neighbours_Å": {"N99": "H103 1.02, Si75 1.74, Hf121 2.20", "H107": "Cl123 1.49", "N112": "H116 1.02, H120 1.03, Si84 1.75, Hf121 2.41", "Hf121": "N99 2.20, N112 2.41, N111 2.49, Cl124 2.37, Cl122 2.40, Cl125 2.42", "Cl123": "H107 1.49"}, "bader_charges_e": {"N99": -1.73, "H107": 0.43, "N112": -1.6, "Hf121": 2.52, "Cl123": -0.6}, "gap_eV": {"r²SCAN+rVV10": 4.42, "HSE06-D3(BJ)": 5.41}, "dipole_e_Å": -0.31, "other_bonds_since_the_reactants": "N111–Hf121 formed"}, {"state": "the path's end", "is": "a minimum", "energy_eV": -0.59, "lengths_Å": {"Hf121–N99": 2.11, "N99–H107": 2.03, "Hf121–Cl123": 4.29, "Hf121–N112": 2.45, "H107–Cl123": 1.31}, "stiff_vibrations_per_cm": [1582, 2475, 3386, 3430, 3529], "bonded_neighbours_Å": {"N99": "H103 1.02, Si75 1.71, Hf121 2.11", "H107": "Cl123 1.31", "N112": "H116 1.02, H120 1.02, Si84 1.74, Hf121 2.45", "Hf121": "N99 2.11, N112 2.45, N111 2.49, Cl124 2.39, Cl125 2.42, Cl122 2.42", "Cl123": "H107 1.31"}, "bader_charges_e": {"N99": -1.79, "H107": 0.35, "N112": -1.6, "Hf121": 2.52, "Cl123": -0.39}, "gap_eV": {"r²SCAN+rVV10": 4.81, "HSE06-D3(BJ)": 5.78}, "dipole_e_Å": -0.21, "other_bonds_since_the_reactants": "N111–Hf121 formed"}, {"state": "the surface after the step", "is": "a minimum", "lengths_Å": {"Hf121–N99": 2.06, "Hf121–N112": 2.46}, "stiff_vibrations_per_cm": [1579, 3404, 3419, 3542], "bonded_neighbours_Å": {"N99": "H103 1.02, Si75 1.70, Hf121 2.06", "N112": "H116 1.01, H120 1.02, Si84 1.74, Hf121 2.46", "Hf121": "N99 2.06, N112 2.46, N111 2.52, Cl124 2.41, Cl125 2.41, Cl122 2.43"}, "bader_charges_e": {"N99": -1.78, "N112": -1.6, "Hf121": 2.52}, "gap_eV": {"r²SCAN+rVV10": 4.9, "HSE06-D3(BJ)": 5.86}, "band_edges_from_the_vacuum_eV": {"r²SCAN+rVV10": {"highest_filled": -6.99, "lowest_empty": -2.08}, "HSE06-D3(BJ)": {"highest_filled": -7.62, "lowest_empty": -1.75}}, "dipole_e_Å": -0.11, "other_bonds_since_the_reactants": "N111–Hf121 formed"}, {"state": "the leaving gas", "is": "a molecule of HCl", "lengths_Å": {"H107–Cl123": 1.28}, "stiff_vibrations_per_cm": [2972], "bonded_neighbours_Å": {"H107": "Cl123 1.28", "Cl123": "H107 1.28"}, "bader_charges_e": {"H107": 0.29, "Cl123": -0.29}, "homo_lumo_gap_eV": {"r²SCAN+rVV10": 7.77, "HSE06-D3(BJ)": 8.29}}]}, "structures": {"about": "Positions in Å of the reacting groups and the atoms that hold them, with the vacuum along +z. The slab is periodic in its plane, so two bonded atoms may be printed a cell apart. The minima and saddles are r²SCAN+rVV10's.", "the path's start": "Si75 8.70 4.33 12.37; Si84 12.51 5.81 12.72; N99 8.89 5.13 13.94; H103 8.66 6.13 13.87; H107 8.18 4.75 14.57; N111 8.43 8.31 14.26; N112 12.30 4.89 14.21; H116 13.02 5.15 14.88; H120 12.44 3.88 14.03; Hf121 10.53 5.08 15.77; Cl122 11.26 7.38 15.54; Cl123 9.98 2.73 15.53; Cl124 12.13 4.59 17.43; Cl125 8.63 5.69 17.04", "the saddle": "Si75 8.73 4.26 12.38; Si84 12.48 5.89 12.74; N99 9.01 4.86 13.98; H103 8.09 5.00 14.41; H107 9.34 3.68 14.68; N111 8.72 8.19 14.21; N112 12.05 5.23 14.29; H116 12.71 5.40 15.04; H120 11.92 4.21 14.26; Hf121 10.10 6.36 15.17; Cl122 11.61 8.23 15.24; Cl123 9.59 2.40 15.42; Cl124 11.05 5.36 17.10; Cl125 8.11 6.52 16.54", "the path's end": "Si75 8.75 4.26 12.40; Si84 12.49 5.90 12.74; N99 8.99 4.94 13.96; H103 8.09 4.93 14.45; H107 9.36 3.22 14.98; N111 8.72 8.20 14.24; N112 12.06 5.23 14.29; H116 12.70 5.45 15.05; H120 11.96 4.22 14.27; Hf121 10.04 6.30 15.18; Cl122 11.61 8.14 15.34; Cl123 9.43 2.08 15.62; Cl124 10.92 5.08 17.03; Cl125 8.10 6.56 16.60"}, "run_times": ["search for the step's paths with the learned potential PET-MAD and D3(BJ) (125 atoms): 4,787 s on 16 vCPUs (AMD EPYC).", "first guesses at the step's saddles with the learned potential PET-MAD and D3(BJ) (125 atoms): 484 s on 16 vCPUs (AMD EPYC).", "searches for saddles and their ends with a learned potential, and not DFT, 3 runs (125 atoms): 21 to 151 s each on one shared H100.", "turning groups about their bonds, with no energies: 2 s on 4 vCPUs (AMD EPYC).", "relaxations with a learned potential, and not DFT, 2 runs (123 to 125 atoms): 48 to 52 s each on one shared H100.", "checks of the proposed structures with the learned potential PET-MAD and D3(BJ), 2 runs (125 atoms): 38 to 218 s each on 8 vCPUs (Intel Xeon).", "r²SCAN+rVV10 relaxation in our DFT code, with the learned potential PET-MAD choosing the steps, 11 runs (120 to 125 atoms): 29 to 66 s each on 16 vCPUs (AMD EPYC, Intel Xeon).", "r²SCAN+rVV10 single point in our DFT code, with a search for lower electronic states, 14 runs (120 to 125 atoms): 43 to 103 s each on 16 vCPUs (AMD EPYC).", "r²SCAN+rVV10 relaxation of a molecule in our DFT code, with the learned potential PET-MAD choosing the steps, 2 runs (2 to 5 atoms): 16 to 17 s each on 8 vCPUs (AMD EPYC).", "r²SCAN+rVV10 single point of a molecule in our DFT code, with a search for lower electronic states, 2 runs (2 to 5 atoms): 19 to 31 s each on 8 vCPUs (AMD EPYC).", "r²SCAN+rVV10 search for saddles and their ends in our DFT code, with the learned potential PET-MAD choosing the steps (125 atoms): 2,172 s on 16 vCPUs (Intel Xeon).", "search for the lowest product with the learned potential PET-MAD and D3(BJ) (125 atoms): 648 s on 16 vCPUs (AMD EPYC).", "rev-vdW-DF2 single point of a molecule in our DFT code, with a search for lower electronic states, 2 runs (2 to 5 atoms): 15 to 22 s each on 8 vCPUs (AMD EPYC).", "RPBE single point of a molecule in our DFT code, with a search for lower electronic states, 2 runs (2 to 5 atoms): 8 to 11 s each on 8 vCPUs (AMD EPYC).", "HSE06-D3(BJ) single point of a molecule in our DFT code, with a search for lower electronic states, 2 runs (2 to 5 atoms): 18 to 24 s each on 8 vCPUs (AMD EPYC).", "ωB97M-V single point of a molecule in our DFT code, with a search for lower electronic states, 2 runs (2 to 5 atoms): 49 to 73 s each on 8 vCPUs (AMD EPYC, Intel Xeon).", "rev-vdW-DF2 single point in our DFT code, with a search for lower electronic states (120 atoms): 29 s on 16 vCPUs (AMD EPYC).", "RPBE single point in our DFT code, with a search for lower electronic states (120 atoms): 19 s on 16 vCPUs (AMD EPYC).", "HSE06-D3(BJ) single point in our DFT code, with a search for lower electronic states (120 atoms): 15 s on one H200.", "ωB97M-V single point in our DFT code, with a search for lower electronic states (120 atoms): 28 s on one H200.", "rev-vdW-DF2 single points on 4 structures in our DFT code, with a search for lower electronic states (125 atoms): 264 s on 16 vCPUs (AMD EPYC).", "RPBE single points on 4 structures in our DFT code, with a search for lower electronic states (125 atoms): 180 s on 16 vCPUs (AMD EPYC).", "HSE06-D3(BJ) single points on 4 structures in our DFT code, with a search for lower electronic states (125 atoms): 60 s on one H100.", "ωB97M-V single points on 4 structures in our DFT code, with a search for lower electronic states (125 atoms): 146 s on one H100.", "r²SCAN+rVV10 force constants by finite differences in our DFT code, 5 runs (120 to 125 atoms): 297 to 1,087 s each on 16 vCPUs (AMD EPYC).", "r²SCAN+rVV10 force constants by finite differences in our DFT code, 2 runs (2 to 5 atoms): 37 to 82 s each on 8 vCPUs (AMD EPYC)."]}